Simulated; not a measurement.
{"formula": "Na2Ga2GeS6", "space_group": "Fdd2", "property": "Seebeck coefficient against doping and temperature", "of": {"carriers": "holes"}, "method": {"name": "Boltzmann equation at a constant relaxation time, on HSE06's bands with spin–orbit coupling, as our own script fitted them to its levels and r²SCAN's", "program": "The DFT code and BoltzTraP2 26.3.1", "known_error": "In our only tests with gaps over 1 eV in r²SCAN, on three oxides and TiCoSb, whose gaps reach 2.2 eV, it fell short of all 14 measured coefficients, typically by a third. Our checks add no k-points between the lines that a note describes, so a value can occasionally be off by several times what they show, above all where many bands cross near an edge, as in a supercell."}, "notes": ["Each mass is that of one parabolic band with as many holes and the same conductivity or Seebeck coefficient.", "The values without an axis are for grains of all orientations side by side.", "While one sign of carrier conducts, the coefficient depends on how the relaxation time changes with energy, and not on its length. The second set of values has scattering in proportion to the density of states, which in doped crystals missed measurements by more, nearly always falling short, and sometimes had the wrong sign.", "Doping only moves the Fermi level in the static crystal's bands, which is crude at 10²¹ per cm³. Phonon drag and polarons are left out, and whether the crystal can be so doped or so heated isn't calculated.", "The remaining notes are on the crystal's structure and ground state.", "The gap in r²SCAN is typically 20 to 30% too narrow, by our tests."], "caution": "Some of these results are doubtful; see the notes after them.", "structure": {"cell": {"a": 12.588, "b": 22.667, "c": 7.322}, "sites": [["Na", "16b", 0.0834, 0.2049, 0], ["Ga", "16b", 0.1092, 0.1171, 0.538], ["Ge", "8a", 0, 0, 0.2536], ["S", "16b", 0.0502, 0.4251, 0.5806], ["S", "16b", 0.0643, 0.3612, 0.0689], ["S", "16b", 0.1109, 0.2735, 0.6763]], "relaxed_in": "r²SCAN", "starting_structure": "a measured one from the Crystallography Open Database"}, "values": {"net_doping_per_cm3": [1e+18, 1e+19, 1e+20, 1e+21], "seebeck_coefficient_microvolt_per_K": {"300 K": [542, 347, 181, 93], "600 K": [713, 515, 322, 158], "900 K": [786, 587, 391, 205]}, "seebeck_coefficient_with_scattering_by_density_of_states_microvolt_per_K": {"300 K": [456, 260, 83, -50], "600 K": [602, 404, 209, 35], "900 K": [680, 481, 284, 98]}, "seebeck_coefficient_by_axis_microvolt_per_K": {"a": {"300 K": [544, 349, 178, 78], "600 K": [704, 506, 313, 147], "900 K": [779, 581, 384, 199]}, "b": {"300 K": [589, 395, 234, 132], "600 K": [754, 556, 362, null], "900 K": [null, null, null, null]}, "c": {"300 K": [512, 317, 148, 70], "600 K": [685, 487, 296, 142], "900 K": [771, 573, 377, 197]}}, "conductivity_over_relaxation_time_1e18_per_ohm_m_s": {"300 K": [0.016, 0.16, 1.3, 5.6], "600 K": [0.0057, 0.057, 0.54, 3.8], "900 K": [0.0034, 0.034, 0.34, 2.8]}, "conductivity_over_relaxation_time_by_axis_1e18_per_ohm_m_s": {"a": {"300 K": [0.025, 0.24, 2.0, 8.1], "600 K": [0.0083, 0.082, 0.78, 5.3], "900 K": [0.0048, 0.048, 0.47, 3.9]}, "b": {"300 K": [0.0088, 0.087, 0.78, 5.4], "600 K": [0.0046, 0.046, 0.45, null], "900 K": [null, null, null, null]}, "c": {"300 K": [0.015, 0.15, 1.1, 3.4], "600 K": [0.0042, 0.042, 0.38, 2.4], "900 K": [0.0023, 0.023, 0.22, 1.8]}}, "fermi_level_below_the_valence_band_top_eV": {"300 K": [-0.1, -0.04, 0.03, 0.11], "600 K": [-0.3, -0.18, -0.06, 0.07], "900 K": [-0.54, -0.36, -0.18, 0.01]}, "conductivity_mass_in_electron_masses": {"300 K": [1.7, 1.8, 2.2, 5.0], "600 K": [4.9, 5.0, 5.3, 7.4], "900 K": [8.2, 8.2, 8.4, 9.9]}, "seebeck_mass_in_electron_masses": {"300 K": [1.5, 1.5, 1.8, 3.3], "600 K": [2.7, 2.7, 2.8, 3.3], "900 K": [3.2, 3.2, 3.2, 3.3]}, "highest_power_factor_over_relaxation_time_1e10_W_per_m_K2_s": {"300 K": 5.0, "600 K": 9.5, "900 K": 12}, "doping_at_that_power_factor_per_cm3": {"300 K": 7e+20, "600 K": 8e+20, "900 K": 1e+21}, "seebeck_coefficient_at_that_power_factor_microvolt_per_K": {"300 K": 104, "600 K": 170, "900 K": 205}, "gap_of_these_bands_eV": 3.86}, "ground_state": {"method": "r²SCAN", "program": "dft", "energy_above_hull_meV_per_atom": 0, "magnetic_order": "none"}, "notes_on_the_results": {"notes": ["The bands are r²SCAN's, corrected by a fit to HSE06's own levels at 36 k-points. Near the edges the fit misses a point that is left out of it by about 4 meV, on average.", "The bands have a gap of 3.86 eV, against a gap of 3.25 eV in r²SCAN with spin–orbit coupling.", "Within 0.3 eV of their top, the valence bands have maxima at Γ (one valley), at Γ (one valley, 0.11 eV lower), at the zone-boundary point k = (0, 1, 0) (one valley, in one spin–orbit branch, 0.12 eV lower), at the zone-boundary point k = (1, 0, 0) (one valley, 0.14 eV lower) and further off at other points. Here k is in the reciprocal axes of the conventional cell. Valleys with a barrier of under 15 meV between them count as one. Where the coupling parts the spins, a valley that is named for a point may lie beside it. Where two bands cross, the interpolation can make the crossing look like a valley.", "The sums count the calculated bands' states within 1.2 eV of the band edges, with BoltzTraP2's limit on the Fermi function's argument (fd._FD_XMAX) set to 60. For the second set, our script finds the mean squared velocity at each energy in bins of 0.005 meV, on up to eight randomly shifted k-meshes.", "BoltzTraP2 interpolated the bands from 130 k-points that symmetry leaves distinct, and misses further points near the edges by about 6 meV. The crystal's lattice planes lie up to 11.3 Å apart, so each k-point near a band edge was put on a line of 12 across the zone, at right angles to those planes. As a check, the sums were repeated with lines of half as many, and with a Fourier series that is smoother from one line to the next, each time with other random shifts. That changes the given tables of Seebeck coefficients and conductivities by 5% or less, with a coefficient's size taken as at least 86 μV/K and at most 500. Any that it changes by over 5%, or doesn't give, is null, as is an axis's coefficient wherever its conductivity is. So is any mass or power factor that rests on one, or itself changes by over 10%, or whose best doping isn't settled.", "The highest power factor is sought among the dopings of 10¹⁷ to 10²¹ per cm³ that give the coefficient the carriers' own sign, and leave the Fermi level within 0.5 eV of the gap. At 900 K it is still rising at one of those limits."]}, "run_times": {"this_property": ["r²SCAN+SOC single point with band energies, 6 runs (22 atoms, 21 k-points): from 16 s (bands at 9 k-points) to 2.3 min (bands at 18 k-points) on 16 vCPUs, summing to 5.6 min.", "Gaussian-process model of a hybrid's correction to the bands, 3 runs: 1 to 2 s each on 4 vCPUs (AMD EPYC), summing to 5 s.", "HSE06+SOC single point with band energies, 5 runs (22 atoms, 15 k-points, bands at 6 k-points, light settings): 3.8 to 4.8 min each on 32 vCPUs (Intel Xeon), summing to 21 min.", "r²SCAN+SOC single point with band energies, 2 runs (22 atoms, 21 k-points, bands at 45 k-points): 2.0 to 6.1 min each on 16 vCPUs (Intel Xeon).", "BoltzTraP2, band interpolation and Boltzmann transport, 3 runs (22 atoms, 36 bands): from 47 s (130 irreducible k-points) to 50 s (91 irreducible k-points) on 4 vCPUs (AMD EPYC), summing to 2.4 min.", "BoltzTraP2, band interpolation and search for valleys (22 atoms, 36 bands, 46 irreducible k-points): 5 s on 4 vCPUs (AMD EPYC).", "Together these used 15 vCPU-hours."]}}